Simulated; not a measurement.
{"formula": "CdZnTe2", "space_group": "P3m1", "property": "point defect", "of": {"defect": "interstitial Cd"}, "method": {"name": "HSE06 supercell at one k-point, with the atoms held where r²SCAN+rVV10 left them after a search in PBEsol, and corrected for its size", "program": "VASP 6.6.1, with our DFT code for the band gap and the permittivities, and pydefect 0.10.1 for the correction"}, "notes": ["Charges from +2 to 0 were calculated, in a supercell of 48 atoms whose images lie 11.5 Å apart. There, at one mean-value k-point, away from Γ, VASP relaxed seven defect structures with PBEsol, and then, with r²SCAN+rVV10, the best at each charge that the defect held. A relaxation stops, often at its first step in the second functional, once it is predicted to gain under 4 meV more in the first or 8 meV in the second, and that gain is counted. One that runs out of steps may have up to 50 meV left. The size correction (after Kumagai and Oba) uses a static permittivity of 10.1 to 10.5 by axis.", "Each charge's spin was chosen at a k-point that splits degenerate levels, and in PBEsol unless another came close there, so a higher one may be the true one. Only its likeliest places were calculated, so a lower one may have been missed. Only the nearest neighbours are listed, so longer bonds may be left out.", "The remaining notes are on the crystal's structure and ground state.", "The gap in r²SCAN+rVV10 is typically 20 to 30% too narrow, by our tests.", "With spin–orbit coupling a gap in r²SCAN+rVV10 is usually too narrow, so it needn't be nearer the real one than the gap without."], "caution": "Some of these results are doubtful; see the notes after them.", "structure": {"cell": {"a": 4.434, "c": 7.355}, "sites": [["Cd", "1a", 0, 0, 0], ["Zn", "1b", "1/3", "2/3", 0.4924], ["Te", "1a", 0, 0, 0.3819], ["Te", "1b", "1/3", "2/3", 0.8508]], "relaxed_in": "r²SCAN+rVV10", "starting_structure": "a calculated one from the Alexandria database"}, "values": {"host_band_gap_eV": 1.69, "stable_charges": [2, 1, 0], "further_charges_may_be_stable": true, "transition_levels": [{"charges": "+2/+1", "above_valence_band_eV": 0.88, "below_conduction_band_eV": 0.81}, {"charges": "+1/0", "above_valence_band_eV": 1.25, "below_conduction_band_eV": 0.44}]}, "ground_state": {"method": "r²SCAN+rVV10", "program": "our DFT code", "energy_above_hull_meV_per_atom": 25, "magnetic_order": "none"}, "notes_on_the_results": {"notes": ["VASP then ran HSE06 on three of the defect's structures and on the perfect cell, with the atoms held. Those are the states that were stable in r²SCAN or might become so, and the hybrid hasn't tested any other charge. The valence-band top is the perfect cell's highest level, moved by r²SCAN's step from its k-point to the true top, and the gap of 1.7 eV is HSE06's by our DFT code. These values leave out spin–orbit coupling, which narrows the ground state's gap by 0.27 eV.", "As the Fermi level rises through the gap, the defect's charge goes from +2 to +1, then 0. (+2/+1) lies 0.88 eV above the valence-band top and 0.81 eV below the conduction-band bottom. (+1/0) lies 1.25 eV above the valence-band top and 0.44 eV below the conduction-band bottom. No negative state was found to be stable in the gap.", "Counting from the valence-band top, the study from r²SCAN+rVV10's energies, in the same gap, has (+2/+1) at 0.81 eV; (+1/0) at 1.11 eV.", "At a charge of +2, it has 6 Te at 2.90 to 3.39 Å and 3 Zn at 2.96 to 3.08 Å. At a charge of +1, with one unpaired electron and 44% of the atoms' spin on one Cd, it has 3 Zn at 2.90 to 2.97 Å, 6 Te at 2.97 to 3.34 Å and 3 Cd at 3.60 Å. At a charge of 0, it has 3 Cd at 2.91 to 2.94 Å, 3 Te at 3.09 to 3.13 Å and 3 Zn at 3.39 to 3.43 Å.", "No run was made at a negative charge, since the search stops where PBEsol shows no level of the defect's own for more electrons, so such a state isn't ruled out.", "The remaining notes are on the crystal's structure and ground state.", "Another structure of this formula, one from the Materials Project in space group I-42d, lies 22 meV per atom below the crystal."], "on_the_method": {"known_error": "This sort of defect wasn't checked systematically, but donors' levels deeper than 0.1 eV were 0.3 eV from measured ones on average, and anion vacancies' 0.5 eV."}}, "run_times": {"this_property": ["Our DFT code, r²SCAN single point, 2 runs (4 atoms): 3 s (75 k-points) and 6 s (375 k-points) on 4 vCPUs (AMD EPYC).", "Our DFT code, r²SCAN single point with band energies, 2 runs (4 atoms, 75 k-points): 4 s (bands at 7 k-points) and 7 s (bands at 68 k-points) on 4 vCPUs (AMD EPYC).", "Our DFT code, HSE06 single point (4 atoms, 144 k-points): 20 s on 16 vCPUs (AMD EPYC).", "Our DFT code, r²SCAN single point with band energies (4 atoms, 196 k-points, bands at 4 k-points): 6 s on 4 vCPUs (AMD EPYC).", "Our DFT code, r²SCAN DFPT Γ-point phonons, permittivity and Born charges with their ground state (4 atoms, 240 k-points, 756-point k-mesh for the density and further k-points of its own for the field's response): 38 s on 16 vCPUs (AMD EPYC).", "pydefect, finite-size charge corrections, 9 runs: 2 s each on 4 vCPUs (AMD EPYC), summing to 18 s.", "Its runs, timed or not, include those on the perfect crystal, and the semilocal search for the defect's structures."]}}